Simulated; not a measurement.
{"formula": "YGaS3", "space_group": "Ama2", "property": "relaxed structure and formation energy", "method": {"name": "r²SCAN+rVV10", "program": "dft", "known_error": "On layered crystals in our tests, it missed measured formation enthalpies by 0.08 eV per atom and volumes by 1.9% on average. Its competing phases and elements may have used any of our builds. Put on one zero, their energies agreed within 0.13 meV per atom in nine of ten, but about one magnetic run in fifty ended in another state."}, "notes": ["A learned potential took the relaxation's first steps, and DFT finished it. No distortion of lower symmetry was looked for, except any that an order of spins or orbitals brings, so the crystal may be unstable against one.", "The hull is built from a list of measured and predicted phases of these elements, in the same method. Most of those were relaxed by a learned potential and then loosely by DFT, which in a few left the potential's cell as it was.", "In our tests the cohesive energies of 22 transition metals missed by 0.4 eV per atom on average, and a compound carries its elements' errors in proportion.", "A label such as S1 counts that element's sites, in the structure's order.", "Our list of phases has no other structure of this formula, so none was compared.", "The gap in r²SCAN+rVV10 is typically 20 to 30% too narrow, by our tests."], "caution": "Some of these results are doubtful; see the notes after them.", "structure": {"cell": {"a": 3.861, "b": 20.722, "c": 6.328}, "sites": [["Y", "4b", 0.25, 0.1698, 0], ["Ga", "4b", 0.25, 0.3834, 0.0646], ["S", "4b", 0.25, 0.0713, 0.7063], ["S", "4b", 0.25, 0.2822, 0.2301], ["S", "4b", 0.25, 0.39, 0.7133]], "relaxed_in": "r²SCAN+rVV10", "before_relaxation": {"source": "a calculated one from the Alexandria database", "space_group": "Ama2", "cell": {"a": 3.883, "b": 22.417, "c": 6.402}, "sites": [["Y", "4b", 0.25, 0.1753, 0], ["Ga", "4b", 0.25, 0.375, 0.0671], ["S", "4b", 0.25, 0.0822, 0.7105], ["S", "4b", 0.25, 0.2806, 0.2314], ["S", "4b", 0.25, 0.3788, 0.7155]]}}, "values": {"formation_energy_eV_per_atom": -1.565, "energy_above_hull_meV_per_atom": 63, "cohesive_energy_eV_per_atom": 4.89, "band_gap_eV": 2.21, "gap_is_direct": true, "least_direct_gap_eV": 2.21, "density_g_per_cm3": 3.34, "volume_Å3_per_atom": 25.32, "magnetic_order": "none", "dimensions_of_bonding": 2, "is_polar": true, "nearest_neighbours_Å": {"Ga–S": 2.23, "Y–S": 2.66}, "neighbours": {"Y": "6 S (2 at 2.66, 1 at 2.75 and 3 at 2.76 Å) [YS₆ octahedron, angles 81 to 97°]", "Ga": "4 S (1 at 2.23, 2 at 2.33 and 1 at 2.34 Å) [GaS₄ tetrahedron, angles 101 to 120°]", "S1": "2 Ga at 2.33 Å (112° apart) and 1 Y at 2.76 Å", "S2": "1 Ga at 2.34 Å and 3 Y (1 at 2.75 and 2 at 2.76 Å)", "S3": "1 Ga at 2.23 Å and 2 Y at 2.66 Å"}, "shortest_distances_of_other_pairs_Å": {"Y–Ga": 3.54, "Y–Y": 3.86, "Ga–Ga": 3.86}, "lowest_mixture_of_other_formulas": [{"formula": "Y3GaS6", "space_group": "Cmc2_1", "share_of_atoms": 0.667, "formation_energy_eV_per_atom": -2.034, "structure_is_from": "the Materials Project"}, {"formula": "Ga2S3", "space_group": "Cc", "share_of_atoms": 0.333, "formation_energy_eV_per_atom": -0.816, "structure_is_from": "the Materials Project"}], "energy_above_that_mixture_meV_per_atom": 63}, "notes_on_the_results": {"notes": ["In a separate calculation of its elastic constants at 0 K, a strain lowered the structure's energy, so it came out mechanically unstable. These values are for it undistorted.", "Through its 6 S, Y shares edges with 2 Y and 2 Ga, and corners with 4 Y (Y–S–Y 129°) and 3 Ga. Through its 4 S, Ga shares edges with 2 Y, and corners with 3 Y and 2 Ga (Ga–S–Ga 112°).", "The strongest bonds, judged by their lengths, form layers, and the shortest contact between those is S–S at 3.53 Å.", "The formation energy is relative to hcp Y (ferromagnetic in r²SCAN+rVV10, unlike the real metal; the moments lower that metal by about 40 meV per Y atom), α-Ga and orthorhombic S₈.", "No moments survive from a start with parallel spins.", "The band gap is direct, at Γ."]}, "run_times": {"relaxation_and_ground_state": ["The learned potential PET-MAD, first guess at the structure, which DFT may not use (10 atoms): 16 s on 4 vCPUs (Intel Xeon).", "r²SCAN+rVV10 single point (10 atoms, 36 k-points, spin-polarised): 13 s on 4 vCPUs (Intel Xeon 6975P-C).", "r²SCAN+rVV10 relaxation, 2 runs (10 atoms): 18 s (144 k-points, 2 steps) and 26 s (36 k-points, 7 steps) on 4 vCPUs.", "r²SCAN+rVV10 single point with band energies, 2 runs (10 atoms, 36 k-points): 17 s (bands at 9 k-points) and 20 s (bands at 61 k-points) on 4 vCPUs (Intel Xeon).", "Together these used 7.3 vCPU-minutes."]}}